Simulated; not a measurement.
{"formula": "CaFe3Si4O12", "space_group": "C2", "property": "piezoelectric response", "method": {"name": "r²SCAN+U (U = 2.5 eV on Fe), from the Berry phases and stresses of strained cells, the Born charges and the vibrations at Γ, at 0 K", "program": "dft", "known_error": "In our tests of r²SCAN on three crystals like wurtzite, d₃₃ was 2 to 20% from the measured one, and a soft crystal's coefficients, or those whose electrons' and atoms' parts largely cancel, can be much further off; none of those tests was on a magnet."}, "notes": ["The remaining notes are on the crystal's structure and ground state.", "In our tests on oxides, the gap in r²SCAN with a U missed measured ones by 0.5 eV on average, and was about as often too wide as too narrow.", "r²SCAN+U can choose the wrong magnetic order, or give one to a crystal that really has none."], "values": {"largest_longitudinal_e_C_per_m2": null, "largest_longitudinal_d_pC_per_N": null, "largest_shear_d_pC_per_N": null, "size_of_hydrostatic_d_pC_per_N": null, "largest_longitudinal_g_mV_m_per_N": null, "largest_thickness_coupling_k2_percent": null, "largest_shear_thickness_coupling_k2_percent": null, "largest_clamped_film_e31f_C_per_m2": null, "largest_harvesting_figure_GPa": null, "e_C_per_m2": null, "d_pC_per_N": null}, "structure": {"cell": {"a": 9.795, "b": 9.069, "c": 5.246, "beta": 106.13}, "sites": [["Ca", "2a", 0, 0.0016, 0], ["Fe", "2a", 0, 0.6129, 0], ["Fe", "2b", 0, 0.4415, 0.5], ["Fe", "2b", 0, 0.7994, 0.5], ["Si", "4c", 0.2042, 0.2898, 1.0015], ["Si", "4c", 0.2087, 0.1099, 0.51], ["O", "4c", 0.1185, 0.4378, 0.8825], ["O", "4c", 0.1195, 0.615, 0.4034], ["O", "4c", 0.1249, 0.7958, 0.9086], ["O", "4c", 0.138, 0.954, 0.4193], ["O", "4c", 0.1473, 0.221, 0.2477], ["O", "4c", 0.1507, 0.1669, 0.7597]], "relaxed_in": "r²SCAN+U (U = 2.5 eV on Fe)", "starting_structure": "a calculated one from the Materials Project"}, "ground_state": {"method": "r²SCAN+U", "program": "dft", "energy_above_hull_meV_per_atom": 7, "magnetic_order": "antiferromagnetic"}, "notes_on_the_results": {"notes": ["No reliable coefficients were found. A vibration at Γ is imaginary, at 80i cm⁻¹, so in r²SCAN+U the crystal would distort, unless zero-point motion or heat holds it. The response to a strain is given only at a minimum. That vibration's kinetic energy is 55% O, 25% Fe and 14% Ca. Moving the atoms along the vibration at 80i cm⁻¹ would lower the space group to P1."]}, "run_times": {"this_property": ["r²SCAN+U finite-difference Γ-point phonons with their ground state (40 atoms, 45 k-points, spin-polarised): 2.6 h on 16 vCPUs (Intel Xeon).", "r²SCAN+U single point with Berry-phase polarisation, 40 runs (40 atoms, 72 k-points, spin-polarised): 3.3 to 46 min each on 4 vCPUs, summing to 6.7 h.", "r²SCAN+U single point with Berry-phase polarisation, 16 runs (40 atoms, 72 k-points, spin-polarised): 76 s to 5.3 min each on 16 vCPUs, summing to 37 min.", "r²SCAN+U single point with Berry-phase polarisation, 5 runs (40 atoms, 72 k-points, spin-polarised): 7 to 8 s each on one H100 GPU, summing to 38 s.", "HSE06 single point (40 atoms, 12 k-points, spin-polarised): 22 min on 16 vCPUs (AMD EPYC).", "HSE06 DFPT permittivity and Born charges with their ground state (40 atoms, 12 k-points, further k-points of its own for the field's response, spin-polarised): 7.5 min on 32 vCPUs (AMD EPYC).", "Together these used 88 vCPU-hours and 38 s of an H100."]}}